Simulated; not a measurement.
{"step": "cyclo[C(CH2CH3)(O)CHCHCHCH]* + O* → cyclo[C(CH2CH3)(O)CCHCHCH]* + OH*", "face": "Ru(10-15)", "about": "Part of a network of reactions for the thermal atomic layer deposition of Ru on itself. The slab was cut from the crystal at rev-vdW-DF2's lattice (a = 2.711, c = 4.276 Å), and is 7.2 Å thick, with its lowest 50% of atoms held. It has narrow (0001) terraces, between steps of both close-packed sorts. In rev-vdW-DF2's tests of this slab with Cl, CO and an adatom, a finer k-mesh than the energies' moved an energy of adsorption by up to 0.01 eV (0.6%), a wider cell (where the site was the same) by 0.01 eV (0.6%), and more held layers by 0.13 eV (7.0%), where the percentages are of those energies' mean size.", "method": "Plane-wave PAW DFT in our DFT code. rev-vdW-DF2 made the structures and vibrations, from starts that learned potentials proposed, and r²SCAN+rVV10, optB88-vdW and RPBE are single points on those structures. optB88-vdW is close kin to rev-vdW-DF2, so their agreement shows little, and RPBE has no dispersion, so it binds large fragments too weakly. A star marks what is adsorbed. Each fragment is alone in its cell on a clean face, where a film that grows is crowded and rough. Energies are electronic, with no zero-point energy unless they say so. The slab is Ru80, with its lowest 40 atoms held, in a cell of 1.35 nm² by 25 Å, with a dipole correction. Its k-mesh is 2×2 shifted for structures and 3×3 for energies, which are extrapolated from a Gaussian smearing of 0.2 eV. Each energy had a search for lower electronic states. rev-vdW-DF2's also tested for a magnet, and the other methods have spin only where it found one. Wavenumbers are with the slab held still, so by the reduced mass the stretch of a bond to one of its atoms is too low, by up to about half where that atom is much the lighter. Reactants and products are each at their lowest found, and apart, from runs that aren't among those timed here. Atoms count as bonded within 1.22 times the sum of their covalent radii plus 0.1 Å, and hollows of different stacking aren't told apart.", "search": "The learned potential PET-MAD began 18 scans and 40 guesses with the bonds half made, and refined the lowest, which it also tried at 24 other places. Another learned potential climbed from 32 copies of the lowest tops. DFT tried 2 of the lowest paths, and a lower one may exist. Moves between sites and conformers are taken to be faster than the step. One calculator jumped between all these structures, which is the likely cause of any warning on its trajectory's energy.", "known_errors": ["Against 15 barriers of small molecules on Ru, Rh, Ir and NiAl, derived from measurements (three are those of functionals that match molecular beams, one of them RPBE), the mean absolute error was 0.41 eV (46% of the mean size) in rev-vdW-DF2, 0.50 (55%) in r²SCAN+rVV10, 0.35 (39%) in optB88-vdW and 0.16 (18%) in RPBE. On average rev-vdW-DF2 put the 7 from the gas 0.56 eV (77%) too low, the 5 splittings on the surface 0.29 eV (31%) too low and the 3 recombinations 0.28 eV (22%) too high. In rev-vdW-DF2, 29 differences between them of over 0.2 eV (0.87 on average) were 58% off, and 86% had the right sign. So rev-vdW-DF2 missed our pass mark (0.2 eV and 25%, with differences under 50% off and 85% right in sign). RPBE met it. Trends between faces are barely tested. No measured case had a halogen, a precursor or a large ligand, or was on Mo or a silicide.", "A random 162 steps were searched again on PET-MAD alone, about three times as hard and from another seed. In rev-vdW-DF2 its top was over 0.1 eV lower (about 14% of a typical barrier) in 24, and that much higher in 11. Only 10 of the lower ones were converged saddles that lead to the products, and those were at most 0.5 eV lower.", "As a test of the program alone, VASP made r²SCAN+rVV10 single points on the same structures for 1099 steps of smaller fragments without spin. Its barriers differed from our DFT code's by a mean 0.004 eV (0.6% of their mean size), and by at most 0.03."], "outcome": "The top is a saddle that was converged on DFT's forces, with a negative curvature along its mode. DFT relaxations from its two sides gave the structures before and after it. Those could stop at 0.05 eV/Å, so either may be a shelf and no true minimum.", "top_above_the_reactants_eV": {"rev-vdW-DF2": 1.53, "r²SCAN+rVV10": 1.59, "optB88-vdW": 1.67, "RPBE": 1.9, "range": "0.37 eV, 22% of their mean size (0.14 eV without RPBE)"}, "reaction_energy_eV": {"rev-vdW-DF2": 0.25, "r²SCAN+rVV10": 0.25, "optB88-vdW": 0.34, "RPBE": 0.47, "range": "0.22 eV, 67% of their mean size (0.09 eV without RPBE)", "signs": "agree"}, "rates": {"about": "By transition-state theory, at kT/h over the highest in free energy of the top and the two sides, with no tunnelling, diffusion or count of equivalent paths. Where two fragments meet, a constant is per site, and is to be multiplied by both coverages. The adsorbate's atoms vibrate harmonically on a rigid slab, with imaginary modes and those under 50 cm⁻¹ raised to that, which understates the entropy of what is loosely bound.", "°C": [200, 300, 400], "forward": {"rev-vdW-DF2_zero_point_change_to_the_top_eV": -0.19, "rev-vdW-DF2_prefactor_over_the_top_at_300_°C_per_s": "7.6e+12", "log10_rate_constant_per_s": {"rev-vdW-DF2": [-1.4, 1.1, 2.9], "r²SCAN+rVV10": [-2.1, 0.6, 2.4], "optB88-vdW": [-2.9, -0.1, 1.9], "RPBE": [-5.3, -2.1, 0.2], "range": [3.9, 3.2, 2.7], "range_without_RPBE": [1.5, 1.2, 1.0]}}, "backward": {"rev-vdW-DF2_zero_point_change_to_the_top_eV": -0.15, "rev-vdW-DF2_prefactor_over_the_top_at_300_°C_per_s": "4.3e+12", "log10_rate_constant_per_s": {"rev-vdW-DF2": [0.6, 2.7, 4.2], "r²SCAN+rVV10": [-0.2, 2.1, 3.7], "optB88-vdW": [0.0, 2.3, 3.8], "RPBE": [-1.0, 1.4, 3.0], "range": [1.6, 1.3, 1.2], "range_without_RPBE": [0.8, 0.6, 0.5]}}}, "in_rev-vdW-DF2": {"apart": {"cyclo[C(CH2CH3)(O)CHCHCHCH]*": "O to 3 Ru; C to 1 Ru (×4)", "O*": "O to 2 Ru", "cyclo[C(CH2CH3)(O)CCHCHCH]*": "O to 2 Ru; C to 2 Ru; C to 1 Ru (×3)", "OH*": "O to 2 Ru"}, "along_the_path": {"before": {"eV_against_the_top_on_the_structures_mesh": -1.09, "parting_C10–H11_Å": 1.16, "forming_H11–O18_Å": 3.79, "bonded": "O to 2 Ru (×2); C to 2 Ru; H to 1 Ru; C to 1 Ru (×3)"}, "top": {"eV_against_the_top_on_the_structures_mesh": 0.0, "parting_C10–H11_Å": 1.39, "forming_H11–O18_Å": 1.33, "bonded": "O to 2 Ru; C to 2 Ru; H to 1 Ru; C to 1 Ru (×3); O to 1 Ru"}, "after": {"eV_against_the_top_on_the_structures_mesh": -1.29, "parting_C10–H11_Å": 5.02, "forming_H11–O18_Å": 0.97, "bonded": "O to 2 Ru (×2); C to 2 Ru; C to 1 Ru (×3)"}}, "at_the_top": {"bonds_to_the_slab_Å": {"O9–Ru(s)": [2.06, 2.12], "C10–Ru(s)": [2.18, 2.18], "H11–Ru(s)": [2.01], "C12–Ru(s)": [2.24], "C14–Ru(s)": [2.44], "C16–Ru(s)": [2.15], "O18–Ru(s)": [1.83]}, "own_bonds_Å": {"C1–C5": 1.52, "C5–C8": 1.54, "C8–O9": 1.43, "C8–C10": 1.55, "C10–H11": 1.39, "C10–C12": 1.5, "C12–C14": 1.44, "C8–C16": 1.54, "C14–C16": 1.46}, "bader_charge_e": -1.63, "bader_charges_e": {"C1": 0.01, "C5": 0.05, "C8": 0.49, "O9": -0.99, "C10": -0.42, "C12": -0.13, "C14": -0.15, "C16": -0.14, "O18": -0.85}, "work_function_eV": {"clean": 4.87, "with_it": 4.52}, "d_band_centre_of_the_bonded_atoms_when_clean_eV": -1.44, "largest_move_of_a_slab_atom_Å": 0.11, "wavenumbers_cm-1": "1470i 80 100 108 115 163 181 222 262 268 306 328 377 427 461 514 566 587 631 660 702 739 765 788 829 900 919 932 966 970 1007 1030 1043 1079 1107 1139 1198 1243 1252 1271 1293 1301 1354 1408 1421 1439 2868 2928 2946 2970 2991 2995 3006 3070", "structure_Å": "C1 0.00 0.00 2.97; H2 0.34 0.90 2.42; H3 0.25 0.17 4.03; H4 0.60 -0.86 2.62; C5 -1.50 -0.23 2.81; H6 -2.06 0.62 3.22; H7 -1.81 -1.13 3.37; C8 -1.98 -0.41 1.35; O9 -1.62 0.77 0.64; C10 -1.45 -1.73 0.72; H11 -0.45 -2.51 1.31; C12 -2.50 -2.76 1.02; H13 -2.23 -3.74 1.42; C14 -3.71 -2.08 1.38; H15 -4.48 -2.54 2.01; C16 -3.50 -0.63 1.30; H17 -4.10 0.00 1.96; O18 0.30 -3.58 1.57; Ru(s) -2.08 0.90 -1.43; Ru(s) 0.25 1.15 -0.16; Ru(s) -1.76 -1.83 -1.44; Ru(s) 0.54 -1.56 -0.16; Ru(s) -3.81 -3.35 -0.70; Ru(s) -4.16 -0.67 -0.75; Ru(s) 0.85 -4.22 -0.05"}}, "run_times": ["a search for a fragment's poses with the learned potential PET-MAD (97 atoms): 926 s on 16 vCPUs (AMD EPYC).", "a search for a step's saddles with the learned potential PET-MAD (98 atoms): 1,421 s on 16 vCPUs (AMD EPYC).", "rev-vdW-DF2 search for a saddle and its ends in our DFT code, with the learned potential PET-MAD choosing the steps (98 atoms): 1,491 s on 16 vCPUs (AMD EPYC).", "rev-vdW-DF2 relaxation of a slab in our DFT code (80 atoms): 45 s on 16 vCPUs (AMD EPYC).", "rev-vdW-DF2 single point on a slab in our DFT code, with a search for lower electronic states, 3 runs (80 to 98 atoms): 31 to 506 s each on 16 vCPUs (AMD EPYC).", "r²SCAN+rVV10 single point on a slab in our DFT code, with a search for lower electronic states, 2 runs (80 to 98 atoms): 170 to 277 s each on 16 vCPUs (AMD EPYC).", "optB88-vdW single point on a slab in our DFT code, with a search for lower electronic states, 2 runs (80 to 98 atoms): 45 to 186 s each on 16 vCPUs (AMD EPYC, Intel Xeon).", "RPBE single point on a slab in our DFT code, with a search for lower electronic states, 2 runs (80 to 98 atoms): 39 to 123 s each on 16 vCPUs (AMD EPYC, Intel Xeon).", "searches for saddles and their ends with a learned potential, and not DFT (98 atoms): 22 s on one shared H100.", "rev-vdW-DF2 force constants of an adsorbate by finite differences in our DFT code, 3 runs (98 atoms): 902 to 3,950 s each on 16 vCPUs (AMD EPYC, Intel Xeon)."]}